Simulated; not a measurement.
{"formula": "C12H18N4Se2", "space_group": "C2/c", "property": "spin–orbit splittings at the band edges", "method": {"name": "r²SCAN with spin–orbit coupling", "program": "dft", "known_error": "In our tests on 11 semiconductors with no atom heavier than tellurium, r²SCAN's split-off energies were typically 5% under the measured ones (in Carrier and Wei, arXiv:cond-mat/0403409), while its gaps are usually too narrow, and its spin splittings have had only one test against measurement (Sakano et al., arXiv:1205.3005)."}, "notes": ["The bands, and so the gap, were made self-consistent with spin–orbit coupling, with no atom moved.", "The crystal has an inversion, which with time reversal keeps every level twofold, so no band's spins are split.", "Coordinates of k are in the reciprocal axes of the conventional cell.", "The remaining notes are on the crystal's structure and ground state.", "In a crystal of molecules, the gap in r²SCAN+rVV10 was typically 35 to 45% narrower than by G₀W₀ in our tests."], "values": {"r²SCAN_gap_without_the_coupling_eV": 3.25, "r²SCAN_gap_with_the_coupling_eV": 3.23, "valence_top_at": "Γ", "conduction_bottom_at": "zone-boundary point k = (1, 0, 0)", "valence_spin_splitting_meV": 0, "valence_spin_splitting_coefficient_α_eV_Å": 0, "conduction_spin_splitting_meV": 0, "conduction_spin_splitting_coefficient_α_eV_Å": 0}, "structure": {"cell": {"a": 11.343, "b": 8.747, "c": 14.084, "beta": 106.63}, "sites": [["C", "8f", 0.0406, 0.131, 0.1206], ["C", "8f", 0.0499, 0.4309, 0.6374], ["C", "8f", 0.0616, 0.4914, 0.5392], ["C", "8f", 0.078, 0.1491, 0.6306], ["C", "8f", 0.1129, 0.2286, 0.8768], ["C", "8f", 0.115, 0.0737, 0.8812], ["H", "8f", 0.0161, 0.4989, 0.8374], ["H", "8f", 0.0421, 0.2011, 0.4024], ["H", "8f", 0.0936, 0.1414, 0.0674], ["H", "8f", 0.0986, 0.1671, 0.1934], ["H", "8f", 0.1082, 0.3978, 0.0537], ["H", "8f", 0.1227, 0.4159, 0.5128], ["H", "8f", 0.1385, 0.4349, 0.6943], ["H", "8f", 0.1831, 0.3118, 0.8766], ["H", "8f", 0.1873, -0.0085, 0.8864], ["N", "8f", 0.0024, 0.0265, 0.623], ["N", "8f", 0.0062, 0.2736, 0.6302], ["Se", "8f", 0.2431, 0.145, 0.6405]], "relaxed_in": "r²SCAN+rVV10", "starting_structure": "a measured one from the Crystallography Open Database"}, "ground_state": {"method": "r²SCAN+rVV10", "program": "dft", "energy_above_hull_meV_per_atom": 154, "magnetic_order": "none"}, "notes_on_the_results": {"notes": ["Without the coupling, neither edge is a threefold level that lies clear of the other bands, so no split-off energy is given.", "The remaining notes are on the crystal's structure and ground state.", "Its volume ends 7% smaller than in the measured structure from which it began. The calculation leaves out thermal and zero-point expansion."]}, "run_times": {"this_property": ["r²SCAN single point, 2 runs (72 atoms): 8 s (16 k-points) and 18 s (72 k-points) on 16 vCPUs (AMD EPYC).", "r²SCAN single point with band energies, 3 runs (72 atoms, 16 k-points): from 7 s (bands at 8 k-points) to 21 s (bands at 58 k-points) on 16 vCPUs (AMD EPYC), summing to 44 s.", "r²SCAN+SOC single point with band energies (72 atoms, 16 k-points, with a search for the band edges over many further k-points): 21 s on 16 vCPUs (AMD EPYC).", "Together these used 24 vCPU-minutes."]}}